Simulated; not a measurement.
{"formula": "AcMnIO6", "space_group": "P312", "property": "relaxed structure and formation energy", "method": {"name": "r²SCAN", "program": "our DFT code", "known_error": "On oxides and halides in our tests, it missed measured formation enthalpies by 0.07 eV per atom and volumes by 1% on average."}, "notes": ["A learned potential took the relaxation's first steps, and DFT finished it. No distortion of lower symmetry was looked for, except any that an order of spins or orbitals brings, so the crystal may be unstable against one.", "The values with spin–orbit coupling rest on a further run, with no atom moved and the spins started along c. All the others leave it out. In our tests on six compounds, our DFT code and VASP differed by 0.01 eV per atom on average in the coupling's effect on the formation energy.", "The hull is built from a list of measured and predicted phases of these elements, in the same method. Most of those were relaxed by a learned potential and then loosely by DFT, which in a few left the potential's cell as it was.", "In our tests the cohesive energies of 22 transition metals missed by 0.4 eV per atom on average, and a compound carries its elements' errors in proportion.", "Our list of phases has no other structure of this formula, so none was compared.", "Actinium has no stable isotope, so this crystal is radioactive.", "Its gap is called direct or indirect in the zone of the magnetic cell, which is twice as large as the crystal's primitive cell and folds its bands.", "r²SCAN can choose the wrong magnetic order, or give one to a crystal that really has none."], "caution": "Some of these results are doubtful; see the notes after them.", "values": {"formation_energy_eV_per_atom": -1.772, "energy_above_hull_meV_per_atom": 153, "cohesive_energy_eV_per_atom": 4.56, "band_gap_eV": 0.88, "gap_is_direct": false, "least_direct_gap_eV": 0.93, "density_g_per_cm3": 6.33, "volume_Å3_per_atom": 14.71, "magnetic_order": "antiferromagnetic", "kind_of_order_is_decided_in_this_method": true, "net_moment_μB_per_formula_unit": 0.0, "formation_energy_with_spin_orbit_eV_per_atom": -1.76, "band_gap_with_spin_orbit_eV": 0.89, "dimensions_of_bonding": 3, "is_polar": false, "nearest_neighbours_Å": {"I–O": 1.89, "Mn–O": 2.16, "Ac–O": 2.53}, "neighbours": {"Mn": "6 O at 2.16 Å [MnO₆ octahedron, angles 73 to 97°]", "Ac": "6 O at 2.53 Å [AcO₆ octahedron, angles 87 to 99°]", "I": "6 O at 1.89 Å [IO₆ octahedron, angles 86 to 93°]", "O": "1 I at 1.89 Å, 1 Mn at 2.16 Å (I–O–Mn 101°) and 1 Ac at 2.53 Å"}, "lowest_mixture_of_other_formulas": [{"formula": "Ac4Mn6O19", "space_group": "I23", "share_of_atoms": 0.52, "formation_energy_eV_per_atom": -2.635, "structure_is_by_analogy": true}, {"formula": "Ac(IO3)3", "space_group": "P2_1/c", "share_of_atoms": 0.45, "formation_energy_eV_per_atom": -1.081, "structure_is_by_analogy": true}, {"formula": "Ac4Mn3O12", "space_group": "R-3m", "share_of_atoms": 0.023, "formation_energy_eV_per_atom": -3.011, "structure_is_from": "our own calculations"}, {"formula": "I2", "share_of_atoms": 0.007}], "energy_above_that_mixture_meV_per_atom": 153}, "structure": {"cell": {"a": 5.399, "c": 5.245}, "sites": [["Mn", "1a", 0, 0, 0], ["Ac", "1d", "1/3", "2/3", 0.5], ["I", "1e", "2/3", "1/3", 0], ["O", "6l", 0.3712, 0.0561, 0.7945]], "relaxed_in": "r²SCAN", "before_relaxation": {"source": "a calculated one from the Alexandria database", "space_group": "P312", "cell": {"a": 5.46, "c": 5.266}, "sites": [["Mn", "1a", 0, 0, 0], ["Ac", "1d", "1/3", "2/3", 0.5], ["I", "1e", "2/3", "1/3", 0], ["O", "6l", 0.3721, 0.0546, 0.7924]]}}, "notes_on_the_results": {"notes": ["Through its 6 O, Mn shares edges with 3 I, and corners with 6 Ac. Through its 6 O, Ac shares corners with 6 Mn and 6 I. Through its 6 O, I shares edges with 3 Mn, and corners with 6 Ac.", "The formation energy is relative to antiferromagnetic δ-Mn (lower in r²SCAN than its usual form), fcc Ac, solid I₂ and O₂ molecules.", "Without a U, the gap in r²SCAN of a compound with moments on an open d shell can be several times too narrow."]}, "run_times": {"relaxation_and_ground_state": ["The learned potential PET-OMat, first guess at the structure, which DFT may not use (9 atoms): 5 s on 4 vCPUs (AMD EPYC).", "Our DFT code, r²SCAN single point, 6 runs (spin-polarised): from 22 s (9 atoms, 150 k-points, light settings) to 79 s (9 atoms, 384 k-points) on 4 vCPUs (Intel Xeon), summing to 4.1 min.", "Our DFT code, r²SCAN single point, 3 runs (18 atoms, spin-polarised): from 23 s (96 k-points, light settings) to 49 s (192 k-points) on 16 vCPUs (Intel Xeon), summing to 2.0 min.", "Our DFT code, r²SCAN relaxation (9 atoms, 150 k-points, spin-polarised, 5 steps): 37 s on 16 vCPUs (Intel Xeon).", "Our DFT code, r²SCAN single point with band energies, 3 runs (18 atoms, spin-polarised): from 25 s (45 k-points, bands at 12 k-points) to 2.1 min (192 k-points, bands at 166 k-points) on 16 vCPUs (Intel Xeon), summing to 3.5 min.", "Our DFT code, r²SCAN+SOC single point with band energies (18 atoms, 45 k-points, bands at 12 k-points): 2.0 min on 16 vCPUs (Intel Xeon).", "Together these used 2.4 vCPU-hours."]}}